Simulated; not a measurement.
{"property": "capture of carriers at a defect's level", "host": "bixbyite In₂O₃", "formula": "In2O3", "space_group": "Ia-3", "defect": "C on a site of O next to Zr on a site of In", "symbol": "C_O–Zr_In", "level": "(+1/0)", "lies_on": "site 2 of In's 2 kinds (6 O at a mean 2.19 Å in the crystal)", "method": "Every value is calculated by DFT, and not measured, in our plane-wave PAW DFT code. Each is under its method's name: the screened hybrid HSE06; DD-r²SCAN, which is r²SCAN with a share of 1/ε∞ = 0.232 of unscreened exact exchange; the middle-range hybrid HISS; or plain r²SCAN, whose gap is too narrow. The cell has 160 sites, on r²SCAN's lattice, with one mean-value k-point and smooth cutoffs centred on 510 eV (HSE06 and HISS) and 540 eV (DD-r²SCAN and r²SCAN). Each charge's start came from a search of many sites, shapes and spins in r²SCAN and HSE06, on an earlier build. HSE06 relaxed those starts. To find two states that a downhill path joins, one charge's structure is then given the other charge and relaxed. Each method relaxed both states at those spins, and followed each along the line through the minima, with closed shells kept unpolarised. Lower electronic states were searched for at both minima's structures, and not at the other points. The points take a looser SCF tolerance than the default, which moved a test's energy by under 0.2 meV. Where the carrier leaves its orbital on the defect, the difference of the two curves is extended as a straight line. Levels have Kumagai and Oba's correction (Phys. Rev. B 89, 195205), and count from that method's own band edges. The ions beyond the cell are added, as a second vibration that a point charge displaces, to the relaxation energies, Huang–Rhys factors, light, barriers and cross-sections. Cross-sections follow Alkauskas, Yan and Van de Walle (Phys. Rev. B 90, 075202), on each method's anharmonic curves. All take HSE06's electron–phonon coupling with the bands within 26 meV of the edge, uncorrected for the cell's charge, and a point charge's Sommerfeld factor at HSE06's harmonic mean mass. That analysis is by our own code. There is no spin–orbit coupling, dispersion term, vibrational entropy or narrowing of the gap by vibrations.", "lab_check": {"result": "This kind missed most of the marks that were set before it was compared with measurements. Only its levels passed. The figures are HSE06's, mostly for Si, Ge and GaN, and no gate oxide or silicon nitride was checked.", "levels": "Passed in HSE06 and DD-r²SCAN, and missed in the other two. 55 of 57 were found, and missed by 0.13 eV on average (10% of the gap), and by up to 0.67. DD-r²SCAN's missed by 0.13, HISS's by 0.18 and r²SCAN's by 0.28. Differences within a host missed by 0.14 eV, which is 90% of their mean size, though those over 0.2 eV had the right sign in 93% of pairs. The only three in oxides (Ga₂O₃ and ZnO) were all about 0.4 eV too shallow (34 to 71% of their depth). HSE06's gaps of GaN and AlN are 8% too narrow, and the other hybrids' 5 to 16% too wide. Oxides' gaps may be further off.", "relaxation_energies": "Missed. 20 were too large by 0.17 eV on average (53% of the measured mean), as an offset and not a factor, and the other hybrids' were larger still. In GaN about 0.07 eV of that comes from how the measured ones are defined. Changes within a host were good to 28%, and those over 0.1 eV had the right sign in 96% of pairs. Ten phonon energies were 37% too low, largely as they leave out the ions beyond the cell.", "light": "Missed. All 16 energies were too low, by 0.45 eV on average (17%; DD-r²SCAN's missed by 12% and HISS's by 11%) and by up to 1.3 in ZnO, though changes over 0.2 eV within a host all had the right sign. Ten widths in GaN were within 11% on average, but their order was unreliable.", "cross_sections": "Missed badly. 30 of 44 got a value. The 16 that release under three times their relaxation energy were off by a median factor of 10, and by up to 10⁵. The other 14 were off by a median factor of about 6,000, and by up to 10¹⁰ or more, nearly all too low, as were all 7 at attractive centres.", "barriers": "Missed. The cross-sections' own had a value for only 11, which missed by 0.02 eV on average, or as much as their size. Of the 16 classical barriers on the curves, 8 were under 0.1 eV, and the rest were 0.12 to 2.3 eV. So a high barrier or a small cross-section here doesn't show that the real capture is slow."}, "known_error": "A random sample, of 69 levels of 25 defects, was repeated in HSE06 in a cell about twice as large, at one k-point. In gaps over 2 eV the levels moved by 0.3% of the gap on average, the relaxation energies by 1.5% of their mean and the barriers by 5% of theirs. In narrower gaps those were 1.3%, 7% and 27%, the last mostly in a few cases. Cross-sections typically moved under twofold, but at worst by over 10⁵ (in Ge). By the later, fuller set of those repeats, about one in nine distances between the minima, and one in seven Huang–Rhys factors, moved by 10% or more. Searching 26 crossings in all coordinates changed their barriers by about 20% of their mean, and lowered 5 by over 0.1 eV. In a small cell, VASP's HSE06 repeated 172 sums of the two relaxation energies to 0.3% of their mean in the wider gaps, and to 0.5% in the narrower. In one more it ended in another electronic state, and was 55% higher. A barrier that rests on an extended curve is rough. Searching 61 defects again, with three times the random moves, found a lower state at 7 of their 183 stable charges (4%).", "definitions": "Q is the mass-weighted distance along the straight line from the higher charge's minimum (x = 0) to the lower's (x = 1). A charge's relaxation energy is its energy at the other's structure above its own minimum. Its phonon energy is from the cell's curvature along Q about that minimum, and its Huang–Rhys factor counts the phonons in its relaxation. A barrier on the curves is the least classical energy at which the two states meet, with the carrier at its band's edge. Tunnelling or a crossing off the line can make a real activation energy far lower, and a repulsive centre's field adds to it. Marcus's is (released − λ)²/4λ, for the mean relaxation energy λ, where the two are within twofold. A capture is inverted if it releases more than the final charge's relaxation energy. Light's energies are vertical ones, between the level and that band's edge. They're given where they lie in the gap and both charges keep the carrier on the defect, and don't show that it glows. A width is at half height, for a Gaussian. It takes one vibration along the line for all those in the cell, and so is narrower than they would give wherever soft and stiff ones both take part. A cross-section is for direct capture by many phonons alone, into one final structure, and is the coefficient over √(3kT/m), with the density-of-states mass. It leaves out capture through excited or hydrogen-like states, other vibrations, Auger capture and light, so a real one can be far larger. The carrier is taken to be in its band, though many oxides trap holes by themselves. A host's atom between the sites, with an empty site beside it, has sometimes just swung aside by about 1 Å, with its bonds whole. A small v is a vacancy.", "notes_with_values_in_HSE06_unless_they_name_another_method": ["In this host HSE06 traps a hole with no defect, about 0.12 eV from its band's edge. So a defect binds one only by as much as its level is deeper than that.", "Some of these results are doubtful; see the notes after them."], "band_gap_eV": {"HSE06": 2.6, "DD-r²SCAN": 3.52, "HISS": 3.55, "r²SCAN": 1.67}, "level_above_valence_band_eV": {"HSE06": 2.12, "DD-r²SCAN": 2.34, "HISS": 2.49, "r²SCAN": 1.21}, "distance_between_the_minima_u½Å": {"HSE06": 6.55, "DD-r²SCAN": 6.39, "HISS": 6.61, "r²SCAN": 6.2}, "longest_move_of_an_atom_Å": {"HSE06": 0.85, "DD-r²SCAN": 0.85, "HISS": 0.87, "r²SCAN": 0.83}, "part_of_each_relaxation_energy_from_ions_beyond_the_cell_eV": 0.22, "states": [{"charge": 1, "net_spin_μB": 0, "structure_in_HSE06": "One Zr lies on a 6-fold site of In, with 5 O at 1.99 to 2.20 Å. One C lies 0.80 Å from a 4-fold site of O, with 1 O at 1.56 Å and 3 In at 2.10 to 2.24 Å. Those two atoms are 3.08 Å apart. Of the host's other atoms, these have drawn apart: In–O from 2.23 to 3.09 Å.", "relaxation_energy_eV": {"HSE06": 1.62, "DD-r²SCAN": 1.55, "HISS": 1.69, "r²SCAN": 1.25}, "phonon_energy_meV": {"HSE06": 48, "DD-r²SCAN": 45, "HISS": 50, "r²SCAN": 40}, "Huang_Rhys_factor": {"HSE06": 32.0, "DD-r²SCAN": 32.0, "HISS": 32.0, "r²SCAN": 29.0}}, {"charge": 0, "net_spin_μB": 1, "structure_in_HSE06": "One Zr lies on a 6-fold site of In, with 5 O at 2.05 to 2.22 Å and 1 C at 2.38 Å. One C lies on a 4-fold site of O, with 3 In at 2.13 to 2.17 Å and 1 Zr at 2.38 Å. Those two atoms are 2.38 Å apart.", "relaxation_is_a_rough_one_from_an_extended_curve_in": "HSE06, DD-r²SCAN, HISS and r²SCAN", "relaxation_energy_eV": {"HSE06": 3.24, "DD-r²SCAN": 3.6, "HISS": 3.68, "r²SCAN": 2.78}, "phonon_energy_meV": {"HSE06": 37, "DD-r²SCAN": 38, "HISS": 39, "r²SCAN": 37}, "Huang_Rhys_factor": {"HSE06": 84.0, "DD-r²SCAN": 91.0, "HISS": 92.0, "r²SCAN": 73.0}}], "electron_capture": {"reaction": "C_O–Zr_In(+1) + e⁻ → C_O–Zr_In(0)", "centre": "attractive", "energy_released_eV": {"HSE06": 0.49, "DD-r²SCAN": 1.18, "HISS": 1.06, "r²SCAN": 0.46}, "barrier_rests_on_an_extended_curve_in": "DD-r²SCAN and r²SCAN", "absorbed_light_that_frees_the_carrier_eV": {"HSE06": 2.1, "DD-r²SCAN": 2.73, "HISS": 2.75}, "doubts_on_the_cross_section": "The coupling along the line is very weak, as it is where symmetry forbids it, so other vibrations, or a band just past the edge, may carry the capture. An attractive centre often captures much faster through its hydrogen-like states.", "direct_multiphonon_cross_section_at_300_K_cm²": {"HSE06": "under 1e-24", "DD-r²SCAN": "under 1e-24", "HISS": "under 1e-24", "r²SCAN": "under 1e-24"}, "in_HSE06": {"coupling_eV_per_u½Å": 0.0012, "coupling_taken_at": "C_O–Zr_In(0)", "Sommerfeld_factor_at_300_K": 7.3}}, "hole_capture": {"reaction": "C_O–Zr_In(0) + h⁺ → C_O–Zr_In(+1)", "centre": "neutral", "energy_released_eV": {"HSE06": 2.12, "DD-r²SCAN": 2.34, "HISS": 2.49, "r²SCAN": 1.21}, "barrier_on_the_curves_eV": {"HISS": "not found, as the level stops moving", "r²SCAN": 0.0}, "emitted_light_eV": {"HSE06": 0.5, "DD-r²SCAN": 0.79, "HISS": 0.8}, "its_width_at_0_K_eV": {"HSE06": 0.33, "DD-r²SCAN": 0.35, "HISS": 0.34}, "doubts_on_the_cross_section": "In HSE06 and DD-r²SCAN the curves cross close to the minimum at which the coupling was taken, where a coupling that is linear in the move vanishes, so the cross-section may be off tenfold or more, mostly by being too small.", "direct_multiphonon_cross_section_at_300_K_cm²": {"HSE06": 9.1e-19, "DD-r²SCAN": 2e-20}, "its_range_among_the_hybrids_in_decades": 1.7, "in_HSE06": {"coupling_eV_per_u½Å": 0.0064, "coupling_taken_at": "C_O–Zr_In(0)", "Sommerfeld_factor_at_300_K": 1.0, "coefficient_at_300_K_cm³_per_s": 4.7e-12, "cross_section_cm²": {"150 K": 6.8e-19, "450 K": 1.5e-18}, "its_activation_energy_near_300_K_eV": 0.02}}, "agreement_between_methods": {"the_level_lies": {"in the gap's upper half": "HSE06, DD-r²SCAN, HISS and r²SCAN"}, "the_lower_barrier_on_the_curves_is": {"the hole's": "HSE06, DD-r²SCAN and r²SCAN"}, "the_electron's_capture_is": {"not inverted": "HSE06, DD-r²SCAN, HISS and r²SCAN"}, "the_hole's_capture_is": {"inverted": "HSE06, DD-r²SCAN and HISS", "not inverted": "r²SCAN"}, "range_of_λ_among_the_hybrids_as_percent_of_its_mean": 10}, "atoms_in_HSE06": {"orbital_that_takes_the_carrier": "By Löwdin's projections at x = 0.5 and one k-point, which can make like atoms differ, it has 51% on C1 (mostly p), 15% on O1 (mostly p) and 8% on Zr1 (mostly d), and 4% on the half of the atoms that is furthest from the defect.", "bonds_and_near_distances_that_change_most_Å_from_+1_to_0": ["O1–C1 1.565 → 2.940", "In4–O1 3.091 → 2.174", "Zr1–C1 3.082 → 2.378", "O5–In1 2.210 → 2.426", "O1–In1 2.382 → 2.185", "O7–In5 2.228 → 2.123"], "columns": "atom | place at x = 0, in Å from the defect's middle | move to x = 1, in Å | moments at x = 0 and 1, in μB | Bader charges likewise", "nearest_atoms": ["Zr1 | 0.88 1.01 -0.76 | -0.02 -0.03 0.07 | 0.00 0.14 | 2.66 2.65", "C1 | -0.88 -1.01 0.76 | 0.43 0.47 -0.18 | 0.00 0.62 | -0.81 -1.33", "O1 | -1.90 -2.18 0.96 | -0.49 -0.56 -0.41 | 0.00 0.03 | -1.18 -1.31", "O2 | 2.33 1.93 -1.75 | 0.00 0.01 -0.03 | 0.00 0.03 | -1.32 -1.33", "O3 | 2.28 0.05 0.34 | 0.16 0.08 -0.04 | 0.00 0.01 | -1.35 -1.36", "O4 | 0.13 2.17 0.76 | 0.04 0.16 0.01 | 0.00 0.00 | -1.34 -1.35", "O5 | 0.18 -0.23 -2.29 | 0.00 0.00 0.03 | 0.00 0.01 | -1.35 -1.35", "In1 | -1.31 -1.47 -1.24 | -0.09 -0.11 0.23 | 0.00 0.04 | 1.75 1.79", "O6 | -0.36 2.42 -1.90 | 0.00 -0.01 0.03 | 0.00 0.00 | -1.35 -1.35", "In2 | -1.48 0.83 1.85 | 0.07 0.10 0.01 | 0.00 0.04 | 1.77 1.80", "In3 | 1.04 -1.30 1.88 | 0.09 0.05 0.02 | 0.00 0.04 | 1.78 1.80", "In4 | -3.59 -4.14 -0.73 | 0.02 0.04 0.07 | 0.00 0.00 | 1.94 1.97", "O7 | -2.76 -5.29 0.88 | -0.02 -0.17 0.02 | 0.00 0.00 | -1.30 -1.31", "In5 | -3.91 -6.94 1.85 | 0.00 -0.04 0.02 | 0.00 0.00 | 1.97 1.97"]}, "curves_in_HSE06": {"columns": "x | Q in u½Å | the cell's energy in eV above its own minimum, of C_O–Zr_In(+1) | of C_O–Zr_In(0). Brackets mark a point that the curve leaves out, as one charge's electrons are changing their state there or before it, and a dash one that wasn't obtained.", "points": ["-0.33 | -2.18 | 2.689 | (3.578)", "-0.27 | -1.77 | 1.462 | (2.448)", "-0.20 | -1.29 | 0.622 | (1.611)", "-0.16 | -1.03 | 0.354 | (1.342)", "0.00 | 0.00 | 0.000 | (0.987)", "0.12 | 0.82 | 0.105 | (1.092)", "0.25 | 1.64 | 0.311 | (1.290)", "0.38 | 2.46 | 0.526 | (1.454)", "0.50 | 3.28 | 0.717 | 1.167", "0.62 | 4.09 | 0.882 | 0.716", "0.75 | 4.91 | 1.034 | 0.347", "0.88 | 5.73 | 1.198 | 0.095", "1.00 | 6.55 | 1.394 | 0.000", "1.16 | 7.57 | 1.779 | 0.189", "1.27 | 8.32 | 2.311 | 0.645", "1.38 | 9.04 | 3.168 | 1.454", "1.48 | 9.70 | (4.413) | 2.666"]}, "host_crystal": {"primitive_cell_Å": ["5.0785 5.0785 5.0785", "5.0785 -5.0785 -5.0785", "-5.0785 5.0785 -5.0785"], "supercell_matrix": [[-1, 1, 0], [-1, -1, -2], [-1, -2, -1]], "nearest_image_Å": 14.4, "means_over_directions_in_r²SCAN": {"optical_permittivity": 4.31, "static_permittivity": 10.5, "mean_longitudinal_optical_phonon_meV": 70}, "masses_of_one_band_and_valley_in_HSE06": {"electron": {"density_of_states": 0.22, "harmonic_mean": 0.22}, "hole": {"density_of_states": 5.0, "harmonic_mean": 4.4}}}, "notes_on_the_results": {"notes_with_values_in_HSE06_unless_they_name_another_method": ["This C_O–Zr_In(+1) lies 0.39 eV above the lowest that was found at that charge, which is no longer the defect as it's named. The level between the two charges' lowest states is at 2.50 eV from the valence band's edge.", "C_O–Zr_In(+1) is never the lowest charge among the forms that keep its name (a negative U), by at least 0.03 eV: +2 and 0 are equal at 2.49 eV from the valence band's edge.", "At the other charge's structure C_O–Zr_In(+1) has a lower electronic state than the one whose values are given: by 0.62 eV in HSE06 (net spin 2 μB), 0.81 eV in DD-r²SCAN (net spin 2 μB), 0.73 eV in HISS (net spin 2 μB) and 0.64 eV in r²SCAN (net spin 2 μB).", "In the search for starts this pair at +1 and 0 lay above its separated parts at every Fermi level, so there it isn't bound, and would last only while they can't move.", "In HSE06, DD-r²SCAN, HISS and r²SCAN an atom moves by over 0.6 Å, so one straight vibration describes the change only roughly.", "In HISS the level stops moving along the line before it reaches the valence band. An excited state, which an extended curve may follow, or other motions could still take it there, so this doesn't show that holes are captured slowly."]}, "run_times": ["HSE06 relaxation and search for lower electronic states in our DFT code, 4 runs (160 atoms): 25 to 37 s each on one H100.", "HSE06 in our DFT code: both charges' relaxations, the points of both curves, and the searches for lower electronic states (160 atoms): 383 s on one H100.", "HSE06 relaxation of the perfect supercell, and band edges in the primitive cell, in our DFT code (160 atoms): 18 s on one H200.", "HSE06 electron–phonon couplings with the band edges in our DFT code (160 atoms): 172 s on one H100.", "DD-r²SCAN in our DFT code: both charges' relaxations, the points of both curves, and the searches for lower electronic states (160 atoms): 441 s on one H100.", "DD-r²SCAN relaxation of the perfect supercell, and band edges in the primitive cell, in our DFT code (160 atoms): 17 s on one H100.", "HISS in our DFT code: both charges' relaxations, the points of both curves, and the searches for lower electronic states (160 atoms): 447 s on one H100.", "HISS relaxation of the perfect supercell, and band edges in the primitive cell, in our DFT code (160 atoms): 38 s on one H200.", "r²SCAN in our DFT code: both charges' relaxations, the points of both curves, and the searches for lower electronic states (160 atoms): 1,757 s on 32 vCPUs (AMD EPYC 9755).", "r²SCAN relaxation of the perfect supercell, and band edges in the primitive cell, in our DFT code (160 atoms): 28 s on 32 vCPUs (AMD EPYC)."]}